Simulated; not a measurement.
{"formula": "Cs6H2Br3Cl", "space_group": "C2/m", "property": "Bader charges", "method": {"name": "r²SCAN+rVV10, with Bader's analysis of the density", "program": "our DFT code", "known_error": "In our tests on over 100 crystals, our DFT code's and VASP's mean charges of an element differed by 0.01 e in the median, and by about 0.3 e at most, in perchlorates, where our DFT code's match a calculation with all the electrons."}, "notes": ["A Bader charge is not an oxidation state: in a salt it's usually smaller, and in an alloy it also counts how the atoms share the space.", "Our own script averages the atoms' charges, and gives any maximum of the density on a bond between two like atoms of a non-metal or metalloid to those atoms.", "The remaining notes are on the crystal's structure and ground state.", "The gap in r²SCAN+rVV10 is typically 20 to 30% too narrow, by our tests."], "structure": {"cell": {"a": 8.432, "b": 14.582, "c": 8.473, "beta": 109.44}, "sites": [["Cs", "4i", 0.2253, 0, 0.2192], ["Cs", "8j", 0.2481, 0.3262, 0.2244], ["H", "4g", 0, 0.1682, 0], ["Br", "2c", 0, 0, 0.5], ["Br", "4h", 0, 0.3397, 0.5], ["Cl", "2b", 0, 0.5, 0]], "relaxed_in": "r²SCAN+rVV10", "starting_structure": "a calculated one from the Alexandria database"}, "values": {"mean_charges_e": {"Cs": 0.81, "H": -0.77, "Br": -0.83, "Cl": -0.85}, "mean_basin_volumes_Å3": {"Cs": 41.7, "H": 23.5, "Br": 47.5, "Cl": 38.6}}, "ground_state": {"method": "r²SCAN+rVV10", "program": "our DFT code", "energy_above_hull_meV_per_atom": 44, "magnetic_order": "none"}, "notes_on_the_results": {"notes": ["The basins leave out 3% of the cell, where the density is under 0.001 electrons per bohr³."]}, "run_times": {"this_property": ["Our DFT code, r²SCAN+rVV10 single point with Bader charges (12 atoms, 84 k-points): 19 s on 16 vCPUs (Intel Xeon)."]}}